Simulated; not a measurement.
{"formula": "InGaAlSb3", "space_group": "Imm2", "property": "point defect", "of": {"defect": "In vacancy"}, "method": {"name": "r²SCAN+rVV10 supercell at one k-point, searched from several starting structures in PBEsol, corrected for its size, and set against HSE06's band edges", "program": "VASP 6.6.1, with our DFT code for the band edges and the permittivity, and pydefect 0.10.1 for the correction"}, "notes": ["Charges from +1 to −3 were calculated, in a supercell of 54 atoms whose images lie 13.3 Å apart. There, at one mean-value k-point, away from Γ, VASP relaxed 27 defect structures with PBEsol, and then, with r²SCAN+rVV10, the best at each charge that the defect held. A relaxation stops, often at its first step in the second functional, once it is predicted to gain under 4 meV more in the first or 8 meV in the second, and that gain is counted. One that runs out of steps may have up to 50 meV left. The size correction (after Kumagai and Oba) uses a static permittivity of 14.6 to 14.9 by axis.", "The remaining notes are on the crystal's structure and ground state.", "Without spin–orbit coupling, a narrow gap in r²SCAN+rVV10 of a compound of Sb, Te, Hg or Tl can be too wide as well as too narrow.", "With spin–orbit coupling a gap in r²SCAN+rVV10 is usually too narrow, so it needn't be nearer the real one than the gap without."], "caution": "Some of these results are doubtful; see the notes after them.", "values": {"host_band_gap_eV": 0.95, "stable_charges": [1, -1, -2, -3], "further_charges_may_be_stable": true, "transition_levels": [{"charges": "+1/-1", "above_valence_band_eV": 0.18, "below_conduction_band_eV": 0.77}, {"charges": "-1/-2", "above_valence_band_eV": 0.33, "below_conduction_band_eV": 0.62}, {"charges": "-2/-3", "above_valence_band_eV": 0.58, "below_conduction_band_eV": 0.37}], "formation_energy_with_fermi_level_at_valence_band_top_eV": {"+1": 2.05, "0": 2.33, "-1": 2.4, "-2": 2.73, "-3": 3.31}, "formation_energy_with_fermi_level_in_mid_gap_eV": 1.78, "growth_for_these_energies": {"favours_the_defect": "most", "chemical_potentials_from_elements_at_0_K_eV": {"In": -0.41}, "in_equilibrium_with": ["the phases into which the crystal would decompose, in its place", "elemental Sb", "solid InAlSb₂ from Alexandria", "solid AlSb from the Materials Project"]}, "opposite_growth": {"chemical_potentials_from_elements_at_0_K_eV": {"In": 0.0}, "in_equilibrium_with": ["the phases into which the crystal would decompose, in its place", "elemental In"], "adds_to_formation_energy_eV": 0.41}, "unpaired_electrons": {"+1": 0, "-1": null, "-2": 1, "-3": 0}}, "structure": {"cell": {"a": 4.417, "b": 4.424, "c": 18.834}, "sites": [["In", "2a", 0, 0, 0], ["Ga", "2a", 0, 0, 0.3305], ["Al", "2a", 0, 0, 0.6705], ["Sb", "2b", 0, 0.5, 0.2509], ["Sb", "2b", 0, 0.5, 0.5911], ["Sb", "2b", 0, 0.5, 0.9095]], "relaxed_in": "r²SCAN+rVV10", "starting_structure": "a calculated one from the Materials Project"}, "ground_state": {"method": "r²SCAN+rVV10", "program": "our DFT code", "energy_above_hull_meV_per_atom": 13, "magnetic_order": "none"}, "notes_on_the_results": {"notes": ["Aligned by the mean electrostatic potential, HSE06's valence-band top lies 0.16 eV below r²SCAN+rVV10's, and its conduction-band bottom 0.17 eV above r²SCAN+rVV10's, whose gap is 0.62 eV with the supercell's settings. These values leave out spin–orbit coupling, which narrows the ground state's gap by 0.20 eV. Unless it is said below, a deep level stays put while those edges move, so its depth changes by that edge's shift.", "The level (+1/−1) takes more than one electron at once (negative U), and there the charge 0 lies 0.10 eV higher. At a charge of −1 and −2 the hole has a wide orbital made of the band's own states, so that hole's energy is counted from the valence-band top, and moves with it from r²SCAN to HSE06.", "At a charge of −3, its 4 nearest Sb (at first 2.79 Å away) move by 0.3 to 0.5 Å inwards. At a charge of −2, with one unpaired electron and 37% of the atoms' spin on two Sb, its 4 nearest Sb (at first 2.79 Å away) move by 0.2 to 0.6 Å inwards. At a charge of −1, its 4 nearest Sb (at first 2.79 Å away) move by 0.2 to 0.6 Å inwards. At a charge of +1, one Sb atom nearby moves 2.4 Å, into the empty site, and then has 3 Sb at 2.89 to 2.94 Å.", "These energies put the crystal 13 meV per atom above its competing phases of other formulas, which is within the functional's error, so it is taken as level with them, which narrows the chemical potentials' range or fixes them.", "The following capture's numbers are only for information, and aren't settled, since a carrier has a wide orbital, which so small a cell confines. At a charge of −3 the defect can capture a hole from the valence-band top, which frees 0.58 eV. The atoms then move, by 1.7 amu^½ Å in mass-weighted distance, and give 0.04 eV to phonons, so the emission peaks at 0.54 eV. They relax too little within the cell for the phonons' energy to be told from noise, but by a classical estimate the band is 0.10 eV wide at half its height at 300 K. As it came, that energy is 21 meV, for a Huang–Rhys factor of 1.8, which is only for information. The two states' parabolas cross 2.0 eV up, which is the classical barrier to capture without light. Any error in HSE06's gap passes into these energies.", "At a charge of −1 or above, the vacancy's holes can bond the anions around it in many ways. So further starting structures brought those anions together, or moved one towards the empty site. The most promising new structures, if any, were also relaxed in r²SCAN+rVV10, and count where it finds them clearly lower. A still lower one isn't ruled out. The spin isn't settled, since with two unpaired electrons the charge of −1 lies only about 0.12 eV higher than with none.", "With the Fermi level at the valence-band top, Ga on In's site and a distant vacancy of Ga together cost 0.6 eV less, so there this vacancy may turn into such a pair.", "Each charge's spin was chosen at a k-point that splits degenerate levels, and in PBEsol unless another came close there, so a higher one may be the true one. At a charge of +1 it has in effect become Sb on In's site beside a vacancy of Sb. No barrier to that change was calculated, so a plain vacancy may persist, with other levels. Only the nearest neighbours are listed, so longer bonds may be left out."], "on_the_method": {"known_error": "This sort of defect wasn't checked systematically, but donors' levels deeper than 0.1 eV were 0.4 eV from measured ones on average, and anion vacancies' 0.6 eV; formation energies were 0.5 eV off for Schottky and Frenkel pairs, nearly all in halides, and a like calculation of neutral oxygen vacancies was 0.8 eV off."}}, "run_times": {"this_property": ["Our DFT code, r²SCAN single point, 2 runs (6 atoms): 11 s (48 k-points) and 31 s (200 k-points) on 4 vCPUs (AMD EPYC).", "Our DFT code, r²SCAN single point with band energies, 2 runs (6 atoms, 147 k-points): 13 s (bands at 4 k-points) and 29 s (bands at 110 k-points) on 4 vCPUs (AMD EPYC).", "Our DFT code, HSE06 single point with band energies (6 atoms, 72 k-points, bands at 2 k-points): 49 s on 16 vCPUs (AMD EPYC).", "Our DFT code, r²SCAN single point with band energies (6 atoms, 147 k-points, bands at 4 k-points): 10 s on 4 vCPUs (AMD EPYC).", "Our DFT code, r²SCAN DFPT Γ-point phonons, permittivity and Born charges with their ground state (6 atoms, 200 k-points, further k-points of its own for the field's response): 73 s on 16 vCPUs (AMD EPYC).", "pydefect, finite-size charge corrections, 34 runs: 2 to 3 s each on 4 vCPUs (AMD EPYC), summing to 74 s.", "Its runs, timed or not, include those on the perfect crystal, and any on an element, but not those behind its hull of competing phases."]}}